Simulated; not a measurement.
{"material": "ScGa₂ on GaN(0001)", "family": "contacts to nitride semiconductors", "design": {"semiconductor": "GaN", "face": "(0001)", "contact": "ScGa2"}, "name": "ScGa₂ on GaN(0001)", "semiconductor": "GaN", "semiconductor_face": "(0001)", "contact": "ScGa2", "contact_structure": "relaxed from COD 1523235", "contact_space_group": "Imma", "spin": "none, so any magnetic order is left out", "terminating_element": null, "segregated_element": null, "method": "Periodic cells of alternating semiconductor and contact, each with two interfaces and its own orientation of the contact, which takes the strain. The learned potential PET-MAD chose each cell's endings and arrangement. Our DFT code then relaxed all but the semiconductor's middle in r²SCAN (PAW, 480 eV). A barrier joins r²SCAN's Fermi level to the bulk's HSE06 band edges through the electrostatic potential in that middle, with spin–orbit coupling in the valence edge. It is the named face's, and the interface energy is the mean of that face's and the opposite one's. The interface energy is against the bulk semiconductor and the strained contact, whose strain energy is the learned potential's, at the chemical potentials given, which are in the middle of any range that is left free, and against the pure element for any added atoms. That with no reservoir has each cell at the potentials that favour it least, of those that the two crystals allow. A relaxation has settled once its forces are under 0.12 eV/Å and the next step promises under 0.03 eV, or once they are under 0.35 eV/Å and two steps have gained under 0.03 eV.", "check_against_measurements": {"summary": "This method failed its comparison with measurements on such contacts. Against published electron barriers of 13 contacts on GaN and AlN, it was 1.16 eV off (root mean square), though studies of n-type and p-type layers differ by more than that among themselves. Within one study, the difference between two contacts was 1.00 eV off, which is worse than the 0.42 eV of predicting none. AlGaN₂, BN, most compounds and interface energies are unchecked. That comparison came before the search was made to favour stoichiometric faces, and a rerun of most of its cases was still worse than predicting none. The calculated gaps of GaN and AlN are 3.15 and 5.61 eV, against a measured 3.43 (Liu et al., MRS Proceedings) and 6.02 (Physical Review B 82, 075208, 2010). So these values are this method's, and aren't known to be a real contact's.", "properties": {}}, "notes": ["with one cell, the barrier is that of the arrangement found, and another search could give a different one", "on this polar face the barrier is rough, as the potential's slope in the semiconductor's middle is followed in a straight line to the face", "every interface is clean and at 0 K; the search lets the outer 3 to 4 Å of each crystal mix, which for a reactive metal can take up most or all of the contact, as that may be only 11 Å thick", "the search is short and can miss the lowest arrangement, and the barriers have no image lowering or band bending", "the k-mesh is shifted to leave out the zone's centre, so states at a band's very edge aren't sampled; a negative barrier means that the Fermi level lies in the band, and its size is rough", "VASP supplied the band edges' small steps from the k-mesh to the true extrema, and the spin–orbit shift", "in choosing the cells, any more or less N than a stoichiometric face has was priced at whichever end of the semiconductor's range of chemical potentials favours it least", "the search could add or remove outer atoms, so the element that meets the contact needn't be the one that usually ends this face"], "caution": "Some of these results are doubtful; see the notes after them.", "electron_barrier_eV": -0.03, "hole_barrier_eV": 3.19, "hse06_band_gap_eV": 3.15, "interface_energy_J_per_m2": 0.32, "interface_energy_with_no_reservoir_J_per_m2": 1.36, "values_are": "means over the cells", "cells_without_a_result": 0, "barrier_standard_error_eV": 0.27, "barrier_standard_error_is": "from the 0.27 eV by which such a contact's cells usually scatter", "chemical_potentials_against_the_elements_eV": {"Ga": -0.48, "N": -0.83, "Sc": -0.96}, "cells": [{"contact_face": "(011)", "contact_strains_percent": [5.5, -0.6], "area_angstrom2": 44.0, "formula": "Ga65N45Sc16", "electron_barrier_eV": -0.03, "hole_barrier_eV": 3.19, "interface_energy_J_per_m2": 0.32, "rough_electron_barrier_at_the_opposite_face_eV": 0.41, "k_mesh": [6, 4, 1], "largest_force_eV_per_angstrom": 0.115, "relaxation_settled": true, "thickest_mixed_layer_angstrom": 0.9, "contact_atoms": 41, "contact_atoms_over_3.6_angstrom_from_the_semiconductors": 25, "structure_from_the_learned_potential": {"lattice_angstrom": [[0.0, 5.523, 0.0], [-7.971, -2.761, 0.0], [0.232, 2.347, 39.088]], "species": ["Ga", "Sc", "Sc", "Ga", "Ga", "Ga", "Ga", "Ga", "N", "Sc", "Ga", "Sc", "Sc", "N", "N", "N", "N", "N", "Ga", "Ga", "Ga", "Ga", "Ga", "N", "N", "N", "N", "N", "Ga", "Ga", "Ga", "Ga", "Ga", "N", "N", "N", "N", "N", "Ga", "Ga", "Ga", "Ga", "Ga", "N", "N", "N", "N", "N", "Ga", "Ga", "Ga", "Ga", "Ga", "N", "N", "N", "N", "N", "Ga", "Ga", "Ga", "Ga", "Ga", "N", "N", "N", "N", "N", "Ga", "Ga", "Ga", "Ga", "Ga", "N", "N", "N", "N", "N", "Ga", "Ga", "Ga", "Ga", "Ga", "N", "N", "Ga", "Ga", "N", "Ga", "N", "Ga", "Ga", "N", "N", "N", "N", "Sc", "Sc", "Ga", "Ga", "N", "Sc", "Sc", "Ga", "Ga", "Sc", "Ga", "Ga", "Ga", "Ga", "Ga", "Ga", "Sc", "Sc", "Sc", "Sc", "Ga", "Ga", "Ga", "Ga", "Ga", "Ga", "Ga", "Ga", "Sc", "Sc"], "cartesian_positions_angstrom": [[-5.997, 0.791, -15.886], [-4.923, 3.609, -15.836], [-1.062, 4.956, -15.777], [-2.16, 2.316, -15.766], [-7.7, -0.903, -15.047], [-3.696, 0.606, -14.716], [-6.817, 2.426, -13.97], [-2.732, 3.94, -13.728], [-7.802, -0.805, -13.105], [-5.777, -0.466, -12.842], [-4.567, 2.435, -12.793], [-1.561, 0.941, -12.37], [-0.284, 3.685, -12.128], [-6.389, 0.038, -10.792], [-4.771, 2.808, -10.775], [-0.111, 5.454, -10.762], [-3.129, 0.065, -10.768], [-1.543, 2.693, -10.728], [-6.349, 1.882, -10.095], [-4.71, -0.857, -10.099], [-3.202, 1.866, -10.041], [-7.905, -1.004, -10.005], [-1.692, 4.587, -9.94], [-6.374, 1.853, -8.148], [-4.775, -0.906, -8.151], [-7.954, -0.938, -8.095], [-3.191, 1.853, -8.103], [-1.604, 4.587, -8.047], [-6.362, 0.012, -7.472], [-4.786, 2.78, -7.467], [-7.958, 2.747, -7.439], [-3.203, 0.013, -7.438], [-1.589, 2.74, -7.434], [-6.373, 0.004, -5.53], [-3.192, 0.002, -5.507], [-4.784, 2.768, -5.526], [0.004, -0.004, -5.508], [-1.59, 2.754, -5.504], [0.008, 1.841, -4.862], [-4.785, -0.918, -4.861], [-6.371, 1.841, -4.861], [-1.594, 4.601, -4.861], [-3.192, 1.844, -4.86], [0.0, 1.841, -2.917], [-4.783, -0.92, -2.917], [-6.377, 1.841, -2.917], [-1.594, 4.602, -2.917], [-3.188, 1.841, -2.917], [-6.377, 0.0, -2.277], [-3.188, 0.0, -2.277], [-4.783, 2.761, -2.277], [0.0, 0.0, -2.277], [-1.594, 2.761, -2.277], [-6.377, 0.0, -0.32], [-3.188, 0.0, -0.32], [-4.783, 2.761, -0.32], [0.0, 0.0, -0.32], [-1.594, 2.761, -0.32], [0.0, 1.841, 0.32], [-4.783, -0.92, 0.32], [-6.377, 1.841, 0.32], [-1.594, 4.602, 0.32], [-3.188, 1.841, 0.32], [0.0, 1.841, 2.277], [-4.783, -0.92, 2.277], [-6.377, 1.841, 2.277], [-1.594, 4.602, 2.277], [-3.188, 1.841, 2.277], [-6.377, 0.0, 2.917], [-3.188, 0.0, 2.917], [-4.783, 2.761, 2.917], [0.0, 0.0, 2.917], [-1.594, 2.761, 2.917], [-6.365, 0.001, 4.884], [-3.198, -0.002, 4.887], [-4.793, 2.76, 4.873], [0.008, -0.002, 4.878], [-1.6, 2.757, 4.931], [0.035, 1.829, 5.475], [-4.784, -0.94, 5.522], [-6.37, 1.84, 5.521], [-1.592, 4.635, 5.47], [-3.233, 1.832, 5.49], [-1.597, 4.616, 7.47], [-4.79, -0.945, 7.472], [-4.832, 2.785, 8.306], [-1.598, 2.753, 7.71], [-6.375, 1.85, 7.466], [-6.345, 0.02, 8.116], [-3.224, 1.832, 7.518], [-3.215, -0.034, 8.119], [0.012, 5.498, 8.139], [0.019, 1.826, 7.494], [-3.147, -0.022, 10.04], [-6.293, 0.07, 10.044], [-7.92, 2.739, 10.083], [-3.282, 1.902, 10.769], [-7.824, -0.902, 10.968], [-6.135, 1.998, 10.631], [-1.552, 4.85, 10.92], [-1.59, 2.966, 11.25], [-4.763, -0.809, 11.122], [-1.633, 3.239, 13.352], [-2.654, 0.51, 13.252], [-6.632, -0.767, 13.49], [-5.385, 1.829, 13.468], [-4.238, 4.349, 14.202], [-0.296, 5.811, 14.254], [-3.376, 2.31, 15.523], [-7.376, 0.936, 15.422], [-4.964, 0.534, 16.263], [-0.974, 1.944, 16.299], [-6.072, 3.367, 16.319], [-2.064, 4.754, 16.321], [-3.148, 1.867, 18.331], [-7.147, 0.506, 18.286], [-4.248, -0.841, 18.319], [-0.265, 0.558, 18.355], [-5.836, 2.943, 19.2], [-1.857, 4.332, 19.218], [-4.953, 0.804, 20.359], [-0.946, 2.207, 20.389], [-6.526, -0.947, 21.23], [-2.555, 0.47, 21.222], [-7.632, 1.88, 21.3], [-3.628, 3.264, 21.318]]}, "structure_relaxed_in_r2scan": {"lattice_angstrom": [[0.0, 5.523, 0.0], [-7.971, -2.761, 0.0], [0.251, 2.478, 39.194]], "species": ["Ga", "Sc", "Sc", "Ga", "Ga", "Ga", "Ga", "Ga", "N", "Sc", "Ga", "Sc", "Sc", "N", "N", "N", "N", "N", "Ga", "Ga", "Ga", "Ga", "Ga", "N", "N", "N", "N", "N", "Ga", "Ga", "Ga", "Ga", "Ga", "N", "N", "N", "N", "N", "Ga", "Ga", "Ga", "Ga", "Ga", "N", "N", "N", "N", "N", "Ga", "Ga", "Ga", "Ga", "Ga", "N", "N", "N", "N", "N", "Ga", "Ga", "Ga", "Ga", "Ga", "N", "N", "N", "N", "N", "Ga", "Ga", "Ga", "Ga", "Ga", "N", "N", "N", "N", "N", "Ga", "Ga", "Ga", "Ga", "Ga", "N", "N", "Ga", "Ga", "N", "Ga", "N", "Ga", "Ga", "N", "N", "N", "N", "Sc", "Sc", "Ga", "Ga", "N", "Sc", "Sc", "Ga", "Ga", "Sc", "Ga", "Ga", "Ga", "Ga", "Ga", "Ga", "Sc", "Sc", "Sc", "Sc", "Ga", "Ga", "Ga", "Ga", "Ga", "Ga", "Ga", "Ga", "Sc", "Sc"], "cartesian_positions_angstrom": [[-6.054, 0.733, -15.961], [-4.991, 3.6, -15.882], [-1.06, 4.916, -15.833], [-2.186, 2.261, -15.83], [-7.73, -0.998, -15.031], [-3.753, 0.532, -14.832], [-6.709, 2.298, -14.032], [-2.761, 3.911, -13.787], [-7.894, -0.791, -13.09], [-5.87, -0.486, -12.874], [-4.525, 2.388, -12.796], [-1.72, 1.053, -12.469], [-0.342, 3.739, -12.159], [-6.388, 0.03, -10.782], [-4.773, 2.815, -10.75], [-0.107, 5.458, -10.742], [-3.124, 0.082, -10.719], [-1.555, 2.72, -10.695], [-6.359, 1.882, -10.116], [-4.717, -0.85, -10.115], [-3.208, 1.882, -10.028], [-7.92, -0.996, -10.041], [-1.682, 4.606, -9.938], [-6.374, 1.855, -8.138], [-4.776, -0.9, -8.139], [-7.956, -0.931, -8.094], [-3.19, 1.86, -8.076], [-1.602, 4.594, -8.027], [-6.365, 0.015, -7.486], [-4.79, 2.786, -7.476], [-7.956, 2.755, -7.452], [-3.204, 0.016, -7.444], [-1.585, 2.746, -7.441], [-6.374, 0.007, -5.524], [-3.193, 0.005, -5.498], [-4.785, 2.771, -5.516], [0.005, 0.001, -5.503], [-1.589, 2.757, -5.495], [0.008, 1.843, -4.87], [-4.786, -0.916, -4.87], [-6.372, 1.843, -4.871], [-1.594, 4.604, -4.871], [-3.192, 1.847, -4.87], [0.0, 1.841, -2.917], [-4.783, -0.92, -2.917], [-6.377, 1.841, -2.917], [-1.594, 4.602, -2.917], [-3.188, 1.841, -2.917], [-6.377, 0.0, -2.277], [-3.188, 0.0, -2.277], [-4.783, 2.761, -2.277], [0.0, 0.0, -2.277], [-1.594, 2.761, -2.277], [-6.377, 0.0, -0.32], [-3.188, 0.0, -0.32], [-4.783, 2.761, -0.32], [0.0, 0.0, -0.32], [-1.594, 2.761, -0.32], [0.0, 1.841, 0.32], [-4.783, -0.92, 0.32], [-6.377, 1.841, 0.32], [-1.594, 4.602, 0.32], [-3.188, 1.841, 0.32], [0.0, 1.841, 2.277], [-4.783, -0.92, 2.277], [-6.377, 1.841, 2.277], [-1.594, 4.602, 2.277], [-3.188, 1.841, 2.277], [-6.377, 0.0, 2.917], [-3.188, 0.0, 2.917], [-4.783, 2.761, 2.917], [0.0, 0.0, 2.917], [-1.594, 2.761, 2.917], [-6.368, -0.012, 4.873], [-3.193, -0.013, 4.875], [-4.785, 2.746, 4.864], [0.012, -0.014, 4.871], [-1.592, 2.746, 4.897], [0.029, 1.817, 5.492], [-4.784, -0.95, 5.527], [-6.362, 1.826, 5.534], [-1.589, 4.612, 5.48], [-3.217, 1.823, 5.502], [-1.587, 4.587, 7.454], [-4.786, -0.96, 7.457], [-4.807, 2.763, 8.31], [-1.586, 2.734, 7.79], [-6.363, 1.821, 7.467], [-6.346, -0.012, 8.133], [-3.2, 1.812, 7.492], [-3.207, -0.054, 8.117], [0.021, 5.461, 8.152], [0.018, 1.797, 7.482], [-3.159, -0.044, 10.007], [-6.346, -0.015, 10.037], [-7.929, 2.647, 10.059], [-3.294, 1.874, 10.802], [-7.839, -1.037, 11.023], [-6.218, 1.856, 10.733], [-1.589, 4.802, 10.945], [-1.561, 2.883, 11.146], [-4.771, -0.798, 11.104], [-1.629, 3.184, 13.302], [-2.559, 0.428, 13.158], [-6.609, -0.709, 13.494], [-5.234, 1.743, 13.47], [-4.191, 4.29, 14.041], [-0.291, 5.929, 14.269], [-3.413, 2.482, 15.669], [-7.357, 1.039, 15.408], [-4.991, 0.706, 16.343], [-0.997, 2.111, 16.332], [-6.106, 3.528, 16.315], [-2.128, 4.932, 16.243], [-3.142, 1.943, 18.405], [-7.18, 0.609, 18.319], [-4.297, -0.742, 18.339], [-0.314, 0.648, 18.321], [-5.919, 3.086, 19.234], [-1.904, 4.465, 19.213], [-4.993, 0.927, 20.383], [-0.989, 2.336, 20.443], [-6.582, -0.783, 21.294], [-2.593, 0.602, 21.282], [-7.689, 2.002, 21.37], [-3.663, 3.405, 21.332]]}}], "notes_on_the_results": {"notes": ["at electron barriers under 0.29 eV the Fermi level is inside r²SCAN's own conduction band, whose electrons may hold the barrier up", "the search could add or remove atoms at the chemical potentials given, as if from a reservoir, and the interface energy includes what that gained; had the two crystals been their only source, with pure elements left over, the same cells would give 1.36 J/m², or less if those elements reacted in turn"]}, "run_times": ["structure search with the learned potential PET-MAD, 2 runs (126 to 163 atoms): 776 to 900 s each on 16 vCPUs (AMD EPYC).", "r²SCAN relaxation in our DFT code (126 atoms): 239 s on 16 vCPUs (AMD EPYC).", "r²SCAN single point in our DFT code (126 atoms): 478 s on 16 vCPUs (AMD EPYC)."]}